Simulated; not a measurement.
{"material": "amorphous SiO₂/largely crystalline HfO₂ with an oxide layer of 50% Bi and 50% Ge", "family": "dipole layers between amorphous silica and largely crystalline hafnia", "design": {"dopant": "Ge", "codopant": "Bi", "share": 50}, "added_cations_1e14_per_cm2": {"Bi": 3.63, "Ge": 3.63}, "method": "Learned potentials made this structure. NEP89 quenched the two films, and PET-MAD relaxed them, and then, with every mass set to 25 u, melted the middle of the stack at 5000 K, held it at 3200 K for 4.5 ps, cooled it to 1400 K in 9 ps and then to 100 K, and relaxed it. r²SCAN at 500 eV (PAW, Γ point, dipole correction) then relaxed it for up to 12 steps, towards 0.12 eV/Å. Atoms tagged 0 stayed where the potentials put them, and those tagged 2 moved as one body. The undoped stacks' and crystalline oxides' values were calculated beforehand in the DFT code, with the same PAW files. A threshold shift is the vacuum step of a blank, which is the same stack with a layer of HfO₂, less this stack's.", "check_against_measurements": "This method missed its check: for six elements, differences between mean shifts were 0.32 V off, where 0.25 was allowed and predicting no change gives 0.44. That supports a large change's direction, and not its size. The other quantities are unchecked. No measured shift was compared for Bi. No measured shift was compared for Ge.", "limits": "There is no silicon channel, gate metal or fixed charge, and the layer was put at the interface by hand. The potentials have no explicit long-range electrostatics. PET-MAD's energies favour large dipoles more than r²SCAN's do, so it probably exaggerates differences between layers. The slab's free faces can set its gap. The melt's height is fixed by an assumed volume for each oxide, which the added thickness mostly repeats.", "note": "This is one small glass. Its step scatters from glass to glass by 0.6 to 1.2 V, depending on the layer, so only the mean of many is a prediction. A state's shares are as the DFT code divides it among the atoms, and another division would give other shares.", "zero_of_the_shifts": "The blank only adds HfO₂ to HfO₂, which should shift nothing, yet its vacuum step lies 0.26 ± 0.05 V from that of the stack with no layer, for an unknown cause. So the zero of these shifts is unsure by about that much, and those from the blank were mostly more negative than the measured ones.", "threshold_shift_of_all_cells_V": {"mean": -0.493, "standard_error": 0.067, "cells": 128, "mean_from_the_stack_with_no_layer": -0.228}, "r2SCAN": {"vacuum_step_hafnia_less_silica_eV": -0.9, "slab_gap_eV": 3.731, "highest_filled_state_shares": {"O": 0.95, "Si": 0.0, "Hf": 0.04, "Bi": 0.01, "Ge": 0.0}, "lowest_empty_state_shares": {"O": 0.43, "Si": 0.0, "Hf": 0.12, "Bi": 0.44, "Ge": 0.01}, "threshold_shift_V": -0.74, "largest_force_left_eV_per_angstrom": 0.106, "dopants": {"Bi": {"effective_coordination_number": 3.52, "oxygen_bond_angstrom": 2.178, "share_of_its_oxygens_on_Si": 0.25, "share_of_its_oxygens_on_Hf": 0.75}, "Ge": {"effective_coordination_number": 4.1, "oxygen_bond_angstrom": 1.784, "share_of_its_oxygens_on_Si": 0.27, "share_of_its_oxygens_on_Hf": 0.67}}, "Si_O_Si_bridges": 42, "oxygens_on_one_Si": 12, "O_O_bonds": 0}, "HSE06_on_that_structure": {"vacuum_step_hafnia_less_silica_eV": -0.979, "slab_gap_eV": 4.706}, "structure_from_the_learned_potentials": {"cell_angstrom": [10.5, 10.5, 29.0], "elements": "O O Si O Si O Si O O O O Si O Si O O Si O O O O O O Si O O O O Si O O O Si Si Si O O Si O O Si O Si O O Si Si O O Si O Si Si O Si Si O O O O O O O O O O O Si O O Si Si O O Hf Hf O O O Hf Hf O O O O Hf Hf O Hf O Hf Hf O O O O O O O Hf Hf O O O O O O O O O Hf Hf O O O Hf Hf O O Hf O Hf O O O O Hf O Hf Hf O Hf Hf O O O O O Hf O Hf O O O O Bi O Ge Ge O Ge Bi Bi O O Ge O O O O O O Bi O O O", "tags": "0000110011101101010100000011000010000101101100111010111101000110010010101112212211121221222121112122111121111221121212222122211122211222121212211111111111111111111111", "positions_angstrom": [[2.664, 7.051, 7.305], [5.564, 3.476, 7.776], [6.219, 0.589, 6.806], [2.446, 10.055, 8.716], [2.209, 8.974, 14.263], [6.332, 2.055, 10.273], [6.163, 3.412, 6.275], [1.375, 8.033, 5.272], [7.358, 8.557, 12.584], [5.226, 5.829, 11.683], [10.03, 8.836, 11.848], [8.824, 4.387, 7.093], [1.358, 8.928, 15.7], [4.414, 4.407, 11.741], [7.292, 1.156, 7.918], [9.019, 4.663, 13.848], [5.41, 6.345, 5.782], [3.99, 7.046, 9.674], [6.736, 7.254, 5.473], [1.04, 7.988, 9.94], [0.376, 8.959, 7.523], [8.032, 5.595, 7.773], [9.531, 3.603, 8.334], [0.558, 3.048, 8.356], [3.46, 4.846, 8.354], [6.916, 9.828, 6.071], [3.49, 6.258, 15.281], [8.805, 1.656, 10.048], [0.179, 8.973, 5.925], [4.008, 6.889, 5.088], [3.392, 2.081, 8.376], [5.607, 4.732, 5.458], [10.105, 5.856, 13.504], [7.649, 8.38, 6.264], [3.836, 6.4, 8.232], [9.908, 4.815, 5.953], [5.872, 1.86, 5.809], [10.332, 10.088, 12.846], [5.21, 6.528, 7.381], [10.33, 6.266, 11.945], [10.326, 1.297, 10.428], [7.77, 8.082, 7.874], [5.305, 7.055, 10.626], [9.159, 7.074, 9.837], [9.162, 8.438, 5.626], [3.307, 0.58, 7.754], [7.916, 6.826, 8.844], [10.33, 1.025, 12.034], [3.382, 9.282, 17.672], [0.934, 4.253, 5.847], [6.628, 6.697, 9.783], [4.21, 3.451, 8.64], [7.381, 1.06, 9.55], [7.199, 10.081, 10.263], [1.034, 9.303, 8.956], [6.472, 9.539, 11.653], [0.987, 2.714, 5.226], [4.285, 3.686, 10.295], [1.383, 4.032, 7.377], [1.86, 5.415, 5.214], [4.829, 0.07, 7.502], [0.771, 2.56, 9.915], [0.144, 10.4, 9.719], [2.594, 0.757, 6.299], [7.766, 3.491, 6.294], [5.137, 3.349, 12.752], [0.278, 0.039, 5.418], [2.464, 6.873, 5.685], [5.256, 8.551, 11.216], [0.528, 1.597, 7.607], [10.279, 7.546, 10.907], [1.073, 1.298, 6.078], [0.05, 6.806, 20.186], [8.629, 8.622, 16.399], [7.242, 5.327, 20.056], [2.558, 8.677, 23.491], [1.088, 8.68, 22.098], [6.136, 3.685, 19.981], [9.058, 8.688, 21.891], [2.56, 1.675, 23.491], [6.343, 8.931, 19.737], [5.046, 10.495, 20.218], [0.003, 1.158, 17.765], [1.412, 10.428, 23.912], [2.417, 1.055, 19.081], [2.559, 5.173, 23.489], [10.476, 3.426, 22.376], [4.474, 3.792, 17.001], [7.813, 5.178, 23.475], [3.857, 6.925, 23.861], [5.222, 6.927, 22.386], [1.714, 10.287, 17.57], [3.856, 10.426, 23.866], [2.12, 4.996, 19.209], [8.837, 4.484, 19.386], [3.702, 9.223, 14.791], [9.059, 1.677, 21.893], [2.181, 7.617, 13.336], [1.091, 5.175, 22.093], [5.22, 10.427, 22.388], [10.472, 5.223, 18.622], [2.496, 3.637, 15.299], [0.383, 8.827, 18.099], [6.699, 5.397, 18.061], [3.804, 8.681, 21.905], [6.219, 8.141, 15.506], [5.285, 6.984, 20.283], [2.282, 1.123, 16.164], [5.124, 1.517, 17.955], [6.334, 8.678, 22.092], [5.223, 3.426, 22.385], [6.357, 3.245, 17.944], [7.115, 3.372, 15.942], [6.336, 1.675, 22.099], [1.442, 3.464, 17.642], [10.478, 6.927, 22.374], [7.342, 7.164, 17.262], [9.109, 6.93, 23.844], [6.666, 10.425, 23.91], [7.811, 8.678, 23.477], [9.062, 5.179, 21.89], [9.569, 8.528, 19.666], [1.412, 3.427, 23.912], [9.108, 10.43, 23.854], [3.808, 1.674, 21.905], [10.402, 10.31, 20.273], [10.444, 7.68, 16.419], [1.383, 10.059, 13.388], [7.814, 1.676, 23.481], [10.474, 10.43, 22.378], [3.856, 3.422, 23.861], [2.843, 5.014, 16.903], [9.352, 1.392, 19.415], [6.336, 5.178, 22.091], [6.667, 3.43, 23.906], [1.415, 6.924, 23.907], [1.11, 6.152, 17.019], [9.107, 3.429, 23.847], [7.984, 8.399, 14.439], [3.808, 5.173, 21.905], [4.373, 8.119, 16.355], [1.09, 1.678, 22.096], [6.668, 6.929, 23.905], [5.87, 8.436, 17.925], [9.682, 4.28, 16.633], [6.837, 2.232, 12.294], [9.295, 6.757, 17.893], [8.312, 4.548, 15.529], [2.576, 5.954, 13.781], [3.032, 4.874, 12.491], [4.176, 1.328, 19.419], [0.495, 2.506, 15.956], [4.042, 2.229, 15.584], [3.865, 6.581, 17.75], [6.012, 0.325, 12.542], [1.977, 3.024, 19.337], [7.731, 7.419, 19.697], [3.675, 3.028, 19.794], [7.647, 6.165, 15.537], [7.863, 2.073, 18.428], [9.729, 7.214, 14.382], [9.224, 10.017, 14.021], [3.162, 6.874, 19.755], [0.342, 3.045, 20.025], [0.98, 5.325, 14.153], [8.014, 9.99, 19.438]]}, "structure_after_r2SCAN": {"cell_angstrom": [10.5, 10.5, 29.0], "elements": "O O Si O Si O Si O O O O Si O Si O O Si O O O O O O Si O O O O Si O O O Si Si Si O O Si O O Si O Si O O Si Si O O Si O Si Si O Si Si O O O O O O O O O O O Si O O Si Si O O Hf Hf O O O Hf Hf O O O O Hf Hf O Hf O Hf Hf O O O O O O O Hf Hf O O O O O O O O O Hf Hf O O O Hf Hf O O Hf O Hf O O O O Hf O Hf Hf O Hf Hf O O O O O Hf O Hf O O O O Bi O Ge Ge O Ge Bi Bi O O Ge O O O O O O Bi O O O", "tags": "0000110011101101010100000011000010000101101100111010111101000110010010101112212211121221222121112122111121111221121212222122211122211222121212211111111111111111111111", "positions_angstrom": [[2.664, 7.051, 7.305], [5.564, 3.476, 7.776], [6.219, 0.589, 6.806], [2.446, 10.055, 8.716], [2.474, 8.891, 13.988], [6.414, 2.048, 10.306], [6.163, 3.412, 6.275], [1.375, 8.033, 5.272], [7.533, 8.498, 12.384], [5.306, 5.81, 11.681], [10.193, 8.714, 11.785], [8.824, 4.387, 7.093], [1.642, 8.743, 15.407], [4.548, 4.353, 11.686], [7.292, 1.156, 7.918], [9.278, 4.467, 13.528], [5.41, 6.345, 5.782], [4.019, 7.032, 9.679], [6.736, 7.254, 5.473], [1.142, 7.925, 9.827], [0.376, 8.959, 7.523], [8.032, 5.595, 7.773], [9.531, 3.603, 8.334], [0.558, 3.048, 8.356], [3.46, 4.846, 8.354], [6.916, 9.828, 6.071], [3.745, 6.142, 14.968], [8.853, 1.62, 10.03], [0.179, 8.973, 5.925], [4.008, 6.889, 5.088], [3.392, 2.081, 8.376], [5.607, 4.732, 5.458], [10.331, 5.694, 13.262], [7.649, 8.38, 6.264], [3.836, 6.4, 8.232], [9.908, 4.815, 5.953], [5.872, 1.86, 5.809], [10.523, 9.995, 12.739], [5.21, 6.528, 7.381], [10.573, 6.111, 11.713], [10.374, 1.265, 10.399], [7.77, 8.082, 7.874], [5.339, 7.051, 10.63], [9.22, 7.051, 9.78], [9.162, 8.438, 5.626], [3.307, 0.58, 7.754], [7.94, 6.826, 8.836], [10.41, 0.959, 11.992], [3.635, 9.033, 17.466], [0.934, 4.253, 5.847], [6.664, 6.714, 9.786], [4.21, 3.451, 8.64], [7.416, 1.048, 9.537], [7.202, 10.057, 10.183], [1.06, 9.283, 8.932], [6.556, 9.508, 11.602], [0.987, 2.714, 5.226], [4.42, 3.643, 10.25], [1.383, 4.032, 7.377], [1.86, 5.415, 5.214], [4.829, 0.07, 7.502], [0.798, 2.547, 9.904], [0.156, 10.354, 9.704], [2.594, 0.757, 6.299], [7.766, 3.491, 6.294], [5.275, 3.327, 12.723], [0.278, 0.039, 5.418], [2.464, 6.873, 5.685], [5.295, 8.542, 11.24], [0.528, 1.597, 7.607], [10.409, 7.459, 10.795], [1.073, 1.298, 6.078], [0.459, 6.607, 19.807], [8.899, 8.378, 16.163], [7.661, 5.081, 19.694], [3.035, 8.466, 23.114], [1.565, 8.469, 21.72], [6.55, 3.434, 19.664], [9.536, 8.477, 21.513], [3.037, 1.464, 23.113], [6.724, 8.725, 19.396], [5.458, 10.298, 19.852], [0.33, 0.985, 17.464], [1.89, 10.217, 23.534], [2.771, 0.884, 18.79], [3.036, 4.962, 23.111], [10.953, 3.215, 21.998], [4.816, 3.602, 16.644], [8.29, 4.968, 23.098], [4.334, 6.715, 23.483], [5.699, 6.716, 22.008], [2.003, 10.111, 17.313], [4.333, 10.215, 23.488], [2.549, 4.812, 18.839], [9.22, 4.181, 19.023], [3.974, 9.118, 14.51], [9.536, 1.466, 21.516], [2.409, 7.554, 13.03], [1.568, 4.965, 21.715], [5.697, 10.216, 22.01], [10.848, 5.015, 18.305], [2.775, 3.445, 14.975], [0.668, 8.626, 17.736], [7.066, 5.117, 17.74], [4.282, 8.47, 21.527], [6.475, 7.933, 15.214], [5.695, 6.761, 19.913], [2.592, 0.911, 15.89], [5.417, 1.31, 17.601], [6.812, 8.468, 21.714], [5.7, 3.215, 22.007], [6.689, 2.99, 17.608], [7.43, 3.118, 15.584], [6.814, 1.464, 21.721], [1.767, 3.276, 17.318], [10.955, 6.717, 21.996], [7.626, 6.921, 16.953], [9.587, 6.72, 23.466], [7.143, 10.214, 23.532], [8.289, 8.468, 23.099], [9.54, 4.968, 21.512], [9.937, 8.33, 19.322], [1.889, 3.216, 23.534], [9.585, 10.219, 23.476], [4.286, 1.463, 21.527], [10.828, 10.112, 19.888], [10.748, 7.448, 16.112], [1.609, 9.995, 13.168], [8.291, 1.465, 23.103], [10.951, 10.219, 22.0], [4.334, 3.212, 23.483], [3.186, 4.815, 16.563], [9.674, 1.199, 19.11], [6.814, 4.968, 21.713], [7.144, 3.22, 23.528], [1.892, 6.714, 23.529], [1.473, 5.986, 16.747], [9.584, 3.218, 23.469], [8.223, 8.26, 14.212], [4.286, 4.962, 21.527], [4.648, 7.971, 16.066], [1.568, 1.468, 21.718], [7.145, 6.718, 23.527], [6.19, 8.265, 17.607], [10.011, 4.093, 16.272], [7.001, 2.196, 12.298], [9.613, 6.476, 17.541], [8.602, 4.336, 15.224], [2.763, 5.907, 13.525], [3.091, 4.769, 12.262], [4.534, 1.129, 19.112], [0.803, 2.303, 15.636], [4.33, 2.029, 15.245], [4.278, 6.36, 17.394], [6.188, 0.278, 12.553], [2.374, 2.856, 18.998], [8.105, 7.196, 19.324], [4.075, 2.847, 19.434], [7.879, 5.93, 15.231], [8.183, 1.801, 18.075], [9.923, 7.056, 14.097], [9.452, 9.907, 13.935], [3.577, 6.704, 19.379], [0.758, 2.9, 19.72], [1.198, 5.28, 14.004], [8.4, 9.793, 19.16]]}, "run_times": ["melt and quench of 2 cells with the learned potential PET-MAD, 64 runs (166 atoms): 2,166 to 7,622 s each on 4 vCPUs (AMD EPYC, Intel Xeon).", "r²SCAN relaxation, 128 runs (166 atoms): 136 to 1,329 s each on 16 vCPUs (AMD EPYC, Intel Xeon).", "HSE06 single point, 4 runs (166 atoms): 404 to 640 s each on 16 vCPUs (AMD EPYC, Intel Xeon)."]}